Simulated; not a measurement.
{"formula": "KAgCo2Cl6", "space_group": "C2/c", "property": "effective masses", "method": {"name": "r²SCAN+U+rVV10 without spin–orbit coupling or phonons, as the bare bands' conductivity masses, averaged over each edge's carriers at 300 K", "program": "The DFT code and BoltzTraP2 26.3.1"}, "notes": ["A carrier's mass is the harmonic mean over directions.", "The distance to the next band is the least at one k-point, among the states within 0.1 eV of the edge.", "The moments are held in their order, which a real crystal may have lost at 300 K. Another order, even of nearly the same energy, can halve or double a heavy mass.", "These masses can depend strongly on the U, and with the same U two codes differed by a quarter in one of our tests. Real carriers in such a crystal may hop as small polarons, which are left out.", "Coordinates of k are in the reciprocal axes of the conventional cell.", "The remaining notes are on the crystal's structure and ground state.", "In our tests on five chlorides and bromides, the gap in r²SCAN with a U was up to 1.5 eV too narrow.", "r²SCAN+U+rVV10 can choose the wrong magnetic order, or give one to a crystal that really has none."], "caution": "Some of these results are doubtful; see the notes after them.", "structure": {"cell": {"a": 13.126, "b": 11.291, "c": 6.993, "beta": 106.27}, "sites": [["K", "4e", 0, 0.1866, 0.25], ["Ag", "4e", 0, 0.603, 0.25], ["Co", "8f", 0.2138, 0.0933, 0.7552], ["Cl", "8f", 0.1089, 0.4109, 0.1384], ["Cl", "8f", 0.1341, 0.0389, 0.0009], ["Cl", "8f", 0.1541, 0.2749, 0.6523]], "relaxed_in": "r²SCAN+U+rVV10 (U = 2.3 eV on Co)", "starting_structure": "a calculated one from the Alexandria database"}, "values": {"electron_mass_mₑ": 31, "electron_masses_by_direction_mₑ": {"at 2° from the normal to the ab plane": 22, "along b": 38, "at 2° from a": 40}, "electron_density_of_states_mass_mₑ": 14, "effective_density_of_conduction_states_at_300_K_per_cm3": 1.3e+21, "conduction_bottom_at": "zone-boundary point k = (1, 0, 0)", "distance_to_the_next_conduction_band_of_its_spin_eV": 0.0, "hole_mass_mₑ": 6.5, "hole_masses_by_direction_mₑ": {"at 14° from the normal to the bc plane": 4.7, "along b": 7.8, "at 14° from c": 8.2}, "hole_density_of_states_mass_mₑ": 6.8, "effective_density_of_valence_states_at_300_K_per_cm3": 4.5e+20, "valence_top_at": "near k = (0.22, 0, −0.13)", "distance_to_the_next_valence_band_of_its_spin_eV": 0.03}, "ground_state": {"method": "r²SCAN+U+rVV10", "program": "dft", "energy_above_hull_meV_per_atom": 42, "magnetic_order": "antiferromagnetic"}, "notes_on_the_results": {"on_the_method": {"known_error": "We have no test on magnets or on bands as narrow as its electrons' and holes', whose masses depend strongly on the functional and the U, and whose real carriers often hop as small polarons."}}, "run_times": {"this_property": ["r²SCAN+U+rVV10 single point with band energies, 5 runs (20 atoms, 90 k-points, spin-polarised): from 70 s (bands at 39 k-points) to 5.1 min (bands at 320 k-points) on 16 vCPUs (Intel Xeon), summing to 16 min.", "BoltzTraP2, band interpolation and Boltzmann transport (20 atoms, 20 bands, 265 irreducible k-points): 4 s on 4 vCPUs (Intel Xeon).", "Together these used 4.2 vCPU-hours."]}}